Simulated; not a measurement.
{"formula": "BiIrS", "space_group": "P2_13", "property": "band gap", "method": {"name": "HSE06, without phonons or spin–orbit coupling, but for the values that name the coupling", "program": "dft", "known_error": "In our tests on nine compounds of Pd, Pt or Ir without moments, none an oxide, fluoride or chloride, HSE06 missed the measured gap by 0.3 eV on average, either way."}, "notes": ["In our tests on eight semiconductors of Ru or Ir, HSE06's gaps were 0.3 eV wider than measured on average, and r²SCAN's were the nearer in six.", "HSE06's band edges were sought on its k-mesh, at points where the ground state's bands lie at or near their edges, and where its own levels pointed to a narrower gap. So a place that symmetry doesn't fix is usually taken from those bands, and is only rough.", "The change that spin–orbit coupling makes to the gap is from HSE06 made self-consistent with it.", "Coordinates of k are in the reciprocal axes of the conventional cell."], "values": {"band_gap_eV": 1.41, "gap_type": "indirect", "valence_top_at": "near k = (0.37, 0, 0.34)", "conduction_bottom_at": "near k = (0.45, 0.45, 0.45)", "least_direct_gap_eV": 1.76, "least_direct_gap_at": "near k = (0.32, 0.02, 0.26)", "band_gap_with_spin_orbit_eV": 1.21, "least_direct_gap_with_spin_orbit_eV": 1.54}, "structure": {"cell": {"a": 6.185}, "sites": [["Bi", "4a", 0.3713, 0.3713, 0.3713], ["Ir", "4a", 0.0217, 0.0217, 0.0217], ["S", "4a", 0.6176, 0.6176, 0.6176]], "relaxed_in": "r²SCAN", "starting_structure": "a calculated one from the Materials Project"}, "ground_state": {"method": "r²SCAN", "program": "dft", "energy_above_hull_meV_per_atom": 0, "band_gap_eV": 0.96, "band_gap_with_spin_orbit_eV": 0.78, "magnetic_order": "none"}, "run_times": {"this_property": ["HSE06 single point with band energies, 2 runs (12 atoms, bands at 4 k-points): 33 s (3×3×3 k-mesh) and 65 s (54 k-points) on 16 vCPUs (AMD EPYC).", "HSE06+SOC single point with band energies (12 atoms, 3×3×3 k-mesh, bands at 4 k-points): 2.2 min on 32 vCPUs (AMD EPYC).", "Together these used 98 vCPU-minutes."]}}